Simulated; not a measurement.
{"material": "ZnO with Na on 4.17% of the cation sites and Al on 4.17% of the cation sites, stress-free", "wanted": "its permittivity, stiffness and piezoelectric constants", "series": ["ZnO with 2 Na on cation sites and 2 X on cation sites, in a cell of 48 formula units, stress-free: the element X changes", "ZnO with n Na on cation sites and n Al on cation sites, in a cell of 48 formula units, stress-free: the number n changes"], "method": "Plane-wave PAW DFT in our DFT code, at 0 K, in a neutral periodic cell of 48 formula units, Zn44Na2Al2O48, with a smooth cutoff centred at 570 eV (510 in HSE06). Structures were searched with the learned potential PET-MAD, and relaxed on the forces of r²SCAN+rVV10. The cations are in one fixed quasi-random arrangement. The cell's a and c are relaxed, and it keeps its hexagonal shape. Values in r²SCAN, PBEsol, LDA and HSE06 are each relaxed again in that functional, on its own lattice. Gaps are between the last filled and the first empty level on four k-points that include Γ, after a search for lower electronic states. Optical permittivities and Born charges are by perturbation theory, on k-points that our DFT code refines. The ions' harmonic response, the stiffness and the Berry phases are by finite differences on a shifted 2×2×2 k-mesh, and in HSE06 on those four points.", "definitions": "Permittivities are relative and at fixed strain, stiffnesses are at fixed field, and piezoelectric constants are the proper ones. All are those of one domain, with no part from moving walls, hopping defects or a change of phase. Axis 3 is c, from a cation to the anion that it bonds along c, and the tensors are averaged about it. d33f = e33/C33 and e31f = e31 − e33·C13/C33 are a clamped film's, kt² = e33²/(e33² + ε₀·ε33·C33), and the sound speed is the longitudinal one at open circuit. The effective polar frequency is that at which one vibration with all the Born charges' strength would give the ions' part of the permittivity. The shifts are means along axis 3, for a field or a strain along it, and linearity is tested only there. Coordinations are Hoppe's effective ones.", "known_errors": ["Mean errors of r²SCAN+rVV10 against measurements at room temperature, with marks that were set beforehand: undoped wurtzites' stiffness, 5% on 15 values (mark 10%); undoped wurtzites' piezoelectric constants, 17% on 6 values (mark 20%); undoped wurtzites' static permittivity, 8% on 5 values (mark 15%); d33 in wurtzite alloys other than AlScN, 57% on 4 values (mark 30%), which misses; their gain in d33, 37% on 6 changes with doping (mark 50%); wurtzites' optical permittivity, 12% on 11 values (mark 10%) and 37% on 5 changes with doping (mark 50%), which misses.", "For ZnO and its alloys alone, the sizes were off by these amounts: static permittivity +12 to +18% (2 values); constants e +9 to +43% (3 values); constants d +71 to +122% (2 values); stiffness −19 to +14% (5 values); optical permittivity +13 to +20% (7 values).", "Most alloys' measured values are films' or resonators', and laboratories differ by up to about half, so that error may not all be the method's. Strained films, GaN's piezoelectric constants and hosts other than AlN, GaN and ZnO weren't checked against measurements.", "Against denser k-meshes, in three alloys, the semilocal permittivities, stiffnesses and e33 moved by 0.2% at most, and the shears' e by under 2%.", "In 8 polar cells VASP, along our DFT code's patterns of shifts, differed on average by 12.6% in the ions' part of ε33, 1.2% in e33 and 0.3% in C33.", "In 12 nitride alloys, the standard deviation between two or three quasi-random arrangements was 0 to 8% in e33, 1 to 12% in d33f and 0 to 5% in ε33."], "phases": {"wurtzite": {"static_permittivity_33": {"r²SCAN+rVV10": 9.32, "r²SCAN": 9.45, "PBEsol": 10.49, "LDA": 9.8, "HSE06": 8.95}, "static_permittivity_11": {"r²SCAN+rVV10": 8.47, "r²SCAN": 8.56, "PBEsol": 9.59, "LDA": 9.0, "HSE06": 8.0}, "optical_permittivity_33": {"r²SCAN+rVV10": 4.24, "r²SCAN": 4.19, "PBEsol": 4.97, "LDA": 4.8, "HSE06": 3.66}, "optical_permittivity_11": {"r²SCAN+rVV10": 4.18, "r²SCAN": 4.13, "PBEsol": 4.91, "LDA": 4.74, "HSE06": 3.61}, "e33_C_per_m2": {"r²SCAN+rVV10": 1.3, "r²SCAN": 1.23, "PBEsol": 1.21, "LDA": 1.29, "HSE06": 1.14}, "e31_C_per_m2": {"r²SCAN+rVV10": -0.64, "r²SCAN": -0.61, "PBEsol": -0.61, "LDA": -0.66, "HSE06": -0.54}, "e15_C_per_m2": {"r²SCAN+rVV10": -0.51, "r²SCAN": -0.48, "PBEsol": -0.48, "LDA": -0.51, "HSE06": -0.42}, "d33_pm_per_V": {"r²SCAN+rVV10": 12.7, "r²SCAN": 11.7, "PBEsol": 11.8, "LDA": 11.8, "HSE06": 10.0}, "d31_pm_per_V": {"r²SCAN+rVV10": -6.3, "r²SCAN": -5.7, "PBEsol": -5.9, "LDA": -5.9, "HSE06": -4.8}, "d15_pm_per_V": {"r²SCAN+rVV10": -13.9, "r²SCAN": -12.6, "PBEsol": -13.2, "LDA": -13.6, "HSE06": -9.9}, "d33f_pm_per_V": {"r²SCAN+rVV10": 6.1, "r²SCAN": 5.83, "PBEsol": 5.89, "LDA": 5.68, "HSE06": 5.42}, "e31f_C_per_m2": {"r²SCAN+rVV10": -1.33, "r²SCAN": -1.24, "PBEsol": -1.23, "LDA": -1.33, "HSE06": -1.08}, "thickness_coupling_kt2_percent": {"r²SCAN+rVV10": 8.7, "r²SCAN": 7.9, "PBEsol": 7.1, "LDA": 7.8, "HSE06": 7.2}, "C33_GPa": {"r²SCAN+rVV10": 213, "r²SCAN": 211, "PBEsol": 206, "LDA": 227, "HSE06": 209}, "C11_GPa": {"r²SCAN+rVV10": 205, "r²SCAN": 203, "PBEsol": 196, "LDA": 214, "HSE06": 206}, "C12_GPa": {"r²SCAN+rVV10": 128, "r²SCAN": 123, "PBEsol": 118, "LDA": 133, "HSE06": 115}, "C13_GPa": {"r²SCAN+rVV10": 113, "r²SCAN": 108, "PBEsol": 104, "LDA": 118, "HSE06": 100}, "C44_GPa": {"r²SCAN+rVV10": 37, "r²SCAN": 38, "PBEsol": 36, "LDA": 38, "HSE06": 43}, "sound_speed_along_c_km_per_s": {"r²SCAN+rVV10": 6.5, "r²SCAN": 6.47, "PBEsol": 6.36, "LDA": 6.57, "HSE06": 6.46}, "gap_eV": {"r²SCAN+rVV10": 1.26, "r²SCAN": 1.31, "PBEsol": 0.78, "LDA": 0.87, "HSE06": 2.56}, "lattice_constants_A": {"r²SCAN+rVV10": [3.229, 5.198], "r²SCAN": [3.239, 5.214], "PBEsol": [3.234, 5.216], "LDA": [3.192, 5.154], "HSE06": [3.253, 5.224]}, "what_explains_them_in_r²SCAN+rVV10": {"c_over_a": 1.61, "mean_u": 0.3801, "least_and_most_buckling_of_a_column_A": [0.48, 0.73], "volume_per_cation_site_A3": 23.47, "density_g_per_cm3": 5.519, "by_element": {"Zn": {"coordination": 4.0, "bond_A": 1.966, "bader_charge_e": 1.29, "born_charge_11_33_e": [2.07, 2.12], "shift_against_O_pm_per_MV_per_cm": 0.33, "shift_against_O_pm_per_percent_of_strain": 1.37}, "Na": {"coordination": 4.0, "bond_A": 2.185, "bader_charge_e": 0.85, "born_charge_11_33_e": [1.01, 1.05], "shift_against_O_pm_per_MV_per_cm": 0.04, "shift_against_O_pm_per_percent_of_strain": 1.72}, "Al": {"coordination": 4.0, "bond_A": 1.787, "bader_charge_e": 2.56, "born_charge_11_33_e": [2.65, 2.68], "shift_against_O_pm_per_MV_per_cm": 0.19, "shift_against_O_pm_per_percent_of_strain": 0.82}, "O": {"coordination": 3.9, "bond_A": 1.957, "bader_charge_e": -1.32, "born_charge_11_33_e": [-2.05, -2.1]}}, "effective_polar_frequency_11_33_per_cm": [406, 381], "ions'_part_of_the_permittivity_33": {"linear": 5.08, "between fields of ±1 MV/cm": 5.08}, "with_the_ions_clamped": {"e33_C_per_m2": -0.63, "C33_GPa": 308}, "ions'_part_of_e33_C_per_m2": {"linear": 1.93, "between strains of ±0.5%": 1.93}}}}, "changes": {"from": "ZnO, stress-free", "the wurtzite phase's static permittivity along c": {"r²SCAN+rVV10": -0.2, "r²SCAN": -0.2, "PBEsol": -0.37, "LDA": -0.31, "HSE06": -0.09, "methods_agree_on_the_sign": "yes"}, "the wurtzite phase's e33, in C/m²": {"r²SCAN+rVV10": -0.03, "r²SCAN": -0.03, "PBEsol": -0.04, "LDA": -0.03, "HSE06": -0.02, "methods_agree_on_the_sign": "yes"}, "the wurtzite phase's d33 with its plane clamped, in pm/V": {"r²SCAN+rVV10": 0.15, "r²SCAN": 0.12, "PBEsol": 0.14, "LDA": 0.17, "HSE06": 0.12, "methods_agree_on_the_sign": "yes"}, "the wurtzite phase's thickness coupling kt², in %": {"r²SCAN+rVV10": 0.1, "r²SCAN": 0.1, "PBEsol": 0.2, "LDA": 0.3, "HSE06": 0.1, "methods_agree_on_the_sign": "too close to tell"}, "the wurtzite phase's C33, in GPa": {"r²SCAN+rVV10": -10, "r²SCAN": -10, "PBEsol": -11, "LDA": -12, "HSE06": -10, "methods_agree_on_the_sign": "yes"}}, "r²SCAN+rVV10_structure_of_the_wurtzite_phase": {"cell_A": [[9.688, 0.0, 0.0], [0.0, 11.187, 0.0], [0.0, 0.0, 10.396]], "fractional_positions": {"Zn": "0.0000 0.0014 0.9998; 0.1672 0.2510 0.9978; 0.9993 0.1664 0.2500; 0.1657 0.4151 0.2501; 0.0019 0.0001 0.4991; 0.1680 0.2517 0.5001; 0.0016 0.1674 0.7490; 0.1686 0.4175 0.7478; 0.0019 0.4988 0.9991; 0.1669 0.7490 0.9986; 0.0009 0.6663 0.2510; 0.1667 0.9178 0.2495; 0.9967 0.4989 0.5032; 0.1625 0.7493 0.5017; 0.9979 0.6651 0.7504; 0.1645 0.9160 0.7516; 0.3334 0.9994 0.9940; 0.5021 0.2499 0.0011; 0.3334 0.1665 0.2456; 0.4986 0.4170 0.2479; 0.4976 0.2512 0.4995; 0.3353 0.1647 0.7507; 0.3337 0.4994 0.0037; 0.5004 0.7470 0.9989; 0.3329 0.6681 0.2505; 0.5010 0.9175 0.2491; 0.5013 0.7490 0.5012; 0.3317 0.6671 0.7482; 0.5003 0.9154 0.7515; 0.6673 0.9998 0.9982; 0.8330 0.2486 0.9985; 0.6677 0.1649 0.2507; 0.8347 0.4157 0.2493; 0.6645 0.9999 0.5010; 0.8323 0.2483 0.5024; 0.6648 0.1650 0.7479; 0.8321 0.4163 0.7510; 0.6689 0.5001 0.0019; 0.8340 0.7507 0.0003; 0.8325 0.9179 0.2525; 0.6675 0.4999 0.5003; 0.8336 0.7521 0.5000; 0.6698 0.6673 0.7513; 0.8353 0.9177 0.7501", "Na": "0.3343 0.0034 0.5011; 0.4989 0.4189 0.7530", "Al": "0.3299 0.5028 0.4981; 0.6672 0.6669 0.2517", "O": "0.9973 0.9993 0.1892; 0.1639 0.2513 0.1876; 0.0007 0.1693 0.4399; 0.1771 0.4281 0.4426; 0.0001 0.0013 0.6894; 0.1679 0.2512 0.6895; 0.0005 0.1673 0.9392; 0.1689 0.4184 0.9374; 0.0000 0.5004 0.1899; 0.1672 0.7481 0.1893; 0.9964 0.6633 0.4392; 0.1528 0.9067 0.4333; 0.0003 0.4989 0.6912; 0.1637 0.7491 0.6908; 0.9987 0.6662 0.9418; 0.1640 0.9148 0.9435; 0.3348 0.9978 0.1868; 0.5040 0.2519 0.1929; 0.3317 0.1868 0.4284; 0.4854 0.4305 0.4440; 0.3323 0.9964 0.7121; 0.4999 0.2370 0.6833; 0.3344 0.1683 0.9435; 0.5021 0.4184 0.9641; 0.3313 0.5019 0.1946; 0.5139 0.7393 0.1948; 0.3330 0.6550 0.4429; 0.5149 0.9054 0.4323; 0.3183 0.5089 0.6665; 0.5011 0.7470 0.6892; 0.3339 0.6653 0.9388; 0.5021 0.9125 0.9445; 0.6681 0.9992 0.1876; 0.8325 0.2512 0.1889; 0.6662 0.1678 0.4396; 0.8328 0.4150 0.4379; 0.6678 0.9964 0.6908; 0.8336 0.2496 0.6914; 0.6673 0.1655 0.9390; 0.8340 0.4168 0.9426; 0.6680 0.5146 0.2002; 0.8189 0.7426 0.1959; 0.6683 0.6656 0.4231; 0.8330 0.9174 0.4400; 0.6827 0.5092 0.6824; 0.8349 0.7519 0.6883; 0.6688 0.6664 0.9420; 0.8345 0.9153 0.9410"}}, "run_times": ["one phase's search with PET-MAD, and its r²SCAN+rVV10 relaxations in our DFT code, 2 runs (96 atoms): 107 to 144 s each on 8 vCPUs (Intel Xeon).", "r²SCAN+rVV10 relaxations and responses to fields and strains, for 1 phase, in our DFT code (96 atoms): 8,928 s on 16 vCPUs (Intel Xeon).", "the phases relaxed again in r²SCAN, in our DFT code, with steps from PET-MAD (96 atoms): 70 s on 8 vCPUs (Intel Xeon).", "r²SCAN relaxations and responses to fields and strains, for 1 phase, in our DFT code (96 atoms): 2,732 s on 16 vCPUs (AMD EPYC).", "the phases relaxed again in PBEsol, in our DFT code, with steps from PET-MAD (96 atoms): 32 s on 8 vCPUs (Intel Xeon).", "PBEsol relaxations and responses to fields and strains, for 1 phase, in our DFT code (96 atoms): 4,846 s on 16 vCPUs (Intel Xeon).", "the phases relaxed again in LDA, in our DFT code, with steps from PET-MAD (96 atoms): 52 s on 8 vCPUs (Intel Xeon).", "LDA relaxations and responses to fields and strains, for 1 phase, in our DFT code (96 atoms): 9,401 s on 16 vCPUs (Intel Xeon).", "HSE06 relaxations and responses to fields and strains, for 1 phase, in our DFT code (96 atoms): 15,329 s on 16 vCPUs (Intel Xeon)."]}